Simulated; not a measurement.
{"formula": "Sr4Bi2O", "space_group": "I4/mmm", "property": "Seebeck coefficient against doping and temperature", "of": {"carriers": "holes"}, "method": {"name": "Boltzmann equation at a constant relaxation time, on HSE06's bands with spin–orbit coupling, as our own script fitted them to its levels and r²SCAN's", "program": "The DFT code and BoltzTraP2 26.3.1", "known_error": "In our tests on 16 doped crystals with gaps under 1 eV in r²SCAN, it missed 66 measured coefficients by 20 μV/K in the median, and nine in ten by under 70. Our checks add no k-points between the lines that a note describes, so a value can occasionally be off by several times what they show, above all where many bands cross near an edge, as in a supercell."}, "notes": ["Each mass is that of one parabolic band with as many holes and the same conductivity or Seebeck coefficient. Those are of the holes alone, and count the undoped crystal's own among them.", "The values without an axis are for grains of all orientations side by side.", "While one sign of carrier conducts, the coefficient depends on how the relaxation time changes with energy, and not on its length. The second set of values has scattering in proportion to the density of states, which in doped crystals missed measurements by more, nearly always falling short, and sometimes had the wrong sign.", "Doping only moves the Fermi level in the static crystal's bands, which is crude at 10²¹ per cm³. Phonon drag and polarons are left out, and whether the crystal can be so doped or so heated isn't calculated.", "The remaining notes are on the crystal's structure and ground state.", "Without spin–orbit coupling, the gap in r²SCAN+rVV10 of a compound of Pb, Bi or Po can be far wider than the real one, as it is in PbTe and Bi₂Te₃.", "With spin–orbit coupling a gap in r²SCAN+rVV10 is usually too narrow, so it needn't be nearer the real one than the gap without."], "caution": "Some of these results are doubtful; see the notes after them.", "values": {"net_doping_per_cm3": [1e+18, 1e+19, 1e+20, 1e+21], "seebeck_coefficient_microvolt_per_K": {"300 K": [368, 195, 78, null], "600 K": [493, 301, 135, null], "900 K": [527, 359, 176, 45]}, "seebeck_coefficient_with_scattering_by_density_of_states_microvolt_per_K": {"300 K": [279, 112, 39, null], "600 K": [401, 214, 78, null], "900 K": [427, 277, 112, -13]}, "seebeck_coefficient_by_axis_microvolt_per_K": {"a": {"300 K": [362, 190, 77, null], "600 K": [488, 297, 134, null], "900 K": [524, 356, 176, 48]}, "c": {"300 K": [421, 239, 79, null], "600 K": [519, 323, 140, null], "900 K": [548, 371, 181, 28]}}, "conductivity_over_relaxation_time_1e18_per_ohm_m_s": {"300 K": [0.095, 0.87, 7.5, null], "600 K": [0.08, 0.78, 7.1, null], "900 K": [0.073, 0.7, 6.5, 37]}, "conductivity_over_relaxation_time_by_axis_1e18_per_ohm_m_s": {"a": {"300 K": [0.13, 1.2, 9.4, null], "600 K": [0.1, 1.0, 8.9, null], "900 K": [0.093, 0.89, 8.1, 46]}, "c": {"300 K": [0.029, 0.32, 3.7, null], "600 K": [0.034, 0.34, 3.5, null], "900 K": [0.034, 0.33, 3.2, 18]}}, "undoped_seebeck_coefficient_microvolt_per_K": {"600 K": -67, "900 K": -35}, "undoped_seebeck_coefficient_with_scattering_by_density_of_states_microvolt_per_K": {"600 K": -299, "900 K": -210}, "undoped_seebeck_coefficient_by_axis_microvolt_per_K": {"a": {"600 K": -87, "900 K": -53}, "c": {"600 K": null, "900 K": 86}}, "undoped_conductivity_over_relaxation_time_1e18_per_ohm_m_s": {"600 K": 0.00064, "900 K": 0.02}, "undoped_conductivity_over_relaxation_time_by_axis_1e18_per_ohm_m_s": {"a": {"600 K": 0.00085, "900 K": 0.026}, "c": {"600 K": 0.00023, "900 K": 0.0078}}, "undoped_carriers_of_each_sign_per_cm3": {"600 K": 3600000000000000.0, "900 K": 1.3e+17}, "fermi_level_below_the_valence_band_top_eV": {"300 K": [-0.04, 0.03, 0.16, null], "600 K": [-0.15, -0.03, 0.14, null], "900 K": [-0.29, -0.11, 0.1, 0.49]}, "conductivity_mass_in_electron_masses": {"300 K": [0.3, 0.32, 0.37, null], "600 K": [0.35, 0.36, 0.4, null], "900 K": [0.4, 0.4, 0.44, 0.76]}, "seebeck_mass_in_electron_masses": {"300 K": [0.38, 0.43, 0.58, null], "600 K": [0.5, 0.51, 0.57, null], "900 K": [0.54, 0.54, 0.56, 0.5]}, "highest_power_factor_over_relaxation_time_1e10_W_per_m_K2_s": {"300 K": 4.7, "600 K": 13, "900 K": 20}, "doping_at_that_power_factor_per_cm3": {"300 K": 6e+19, "600 K": 1e+20, "900 K": 1e+20}, "seebeck_coefficient_at_that_power_factor_microvolt_per_K": {"300 K": 98, "600 K": 137, "900 K": 155}, "with_a_coefficient_of_at_least_100_microvolt_per_K": {"highest_power_factor_over_relaxation_time_1e10_W_per_m_K2_s": {"300 K": 4.7}, "doping_at_that_power_factor_per_cm3": {"300 K": 6e+19}, "seebeck_coefficient_at_that_power_factor_microvolt_per_K": {"300 K": 102}}, "gap_of_these_bands_eV": 0.86}, "structure": {"cell": {"a": 5, "c": 17.445}, "sites": [["Sr", "4c", 0, 0.5, 0], ["Sr", "4e", 0, 0, 0.1668], ["Bi", "4e", 0, 0, 0.361], ["O", "2a", 0, 0, 0]], "relaxed_in": "r²SCAN+rVV10", "starting_structure": "a calculated one from the Open Quantum Materials Database"}, "ground_state": {"method": "r²SCAN+rVV10", "program": "dft", "energy_above_hull_meV_per_atom": 0, "magnetic_order": "none"}, "notes_on_the_results": {"notes": ["The bands are r²SCAN's, corrected by a fit to HSE06's own levels at 64 k-points. Near the edges the fit misses a point that is left out of it by about 10 meV, on average.", "The bands have a gap of 0.86 eV, against a gap of 0.74 eV in r²SCAN with spin–orbit coupling. HSE06 was made self-consistent on a thin k-mesh, which can widen a narrow gap by about 0.05 eV.", "Within 0.3 eV of their top, the valence bands have maxima at Γ (one valley) and at Γ (one valley, 0.07 eV lower).", "The sums count the calculated bands' states within 1.2 eV of the band edges, with BoltzTraP2's limit on the Fermi function's argument (fd._FD_XMAX) set to 60. For the second set, our script finds the mean squared velocity at each energy in bins of 0.005 meV, on up to eight randomly shifted k-meshes.", "BoltzTraP2 interpolated the bands from 238 k-points that symmetry leaves distinct, and misses further points near the edges by about 1 meV. The crystal's lattice planes lie up to 8.7 Å apart, so each k-point near a band edge was put on a line of 12 across the zone, at right angles to those planes. As a check, the sums were repeated with lines of half as many, and with a Fourier series that is smoother from one line to the next, each time with other random shifts. That changes the given tables of Seebeck coefficients and conductivities by 3% or less, with a coefficient's size taken as at least 86 μV/K and at most 500. Any that it changes by over 5%, or doesn't give, is null, as is an axis's coefficient wherever its conductivity is. So is any mass or power factor that rests on one, or itself changes by over 10%, or whose best doping isn't settled.", "The undoped crystal's own electrons and holes change the coefficient by 10 μV/K or more up to 10¹⁸ per cm³ at 900 K, and the second set's often at heavier doping and lower temperature too. Those values hang on the gap, and on giving electrons and holes the same relaxation time.", "The undoped values hang on the gap, and the coefficient above all on the assumption that electrons and holes have the same relaxation time. At 600 K they hold only for a perfect crystal, since a real one's defects can outnumber so few carriers. At 300 K so few carriers cross the gap that they aren't given.", "A Seebeck coefficient is also null where the Fermi level would lie over 0.5 eV beyond the gap, which wasn't calculated.", "The highest power factor is sought among the dopings of 10¹⁷ to 10²¹ per cm³ that give the coefficient the carriers' own sign, and leave the Fermi level within 0.5 eV of the gap. At 300 K its coefficient is under 100 μV/K in size, so the carriers' own conduction of heat would leave a poor thermoelectric."]}, "run_times": {"this_property": ["r²SCAN single point, 2 runs (7 atoms): 9 s (75 k-points) and 10 s (243 k-points) on 4 vCPUs (AMD EPYC).", "r²SCAN single point with band energies, 4 runs (7 atoms, 75 k-points): from 5 s (bands at 6 k-points) to 10 s (bands at 50 k-points) on 4 vCPUs (AMD EPYC), summing to 28 s.", "r²SCAN+SOC single point with band energies, 5 runs (7 atoms, 75 k-points): from 10 s (bands at 15 k-points) to 34 s (bands at 150 k-points) on 16 vCPUs, summing to 83 s.", "r²SCAN+SOC single point with band energies (7 atoms, 75 k-points, bands at 6 k-points): 13 s on 4 vCPUs (AMD EPYC).", "Gaussian-process model of a hybrid's correction to the bands, 4 runs: 1 s each on 4 vCPUs (AMD EPYC), summing to 4 s.", "HSE06+SOC single point with band energies, 3 runs (7 atoms, 25 k-points, light settings): from 85 s (bands at 18 k-points) to 2.0 min (bands at 22 k-points) on 16 vCPUs (AMD EPYC), summing to 5.0 min.", "BoltzTraP2, band interpolation and Boltzmann transport, 3 runs (7 atoms, 8 bands): from 13 s to 18 s (both of those: 238 irreducible k-points) on 4 vCPUs (AMD EPYC), summing to 45 s.", "BoltzTraP2, band interpolation and search for valleys (7 atoms, 8 bands, 94 irreducible k-points): 7 s on 4 vCPUs (AMD EPYC).", "Together these used 1.8 vCPU-hours."]}}